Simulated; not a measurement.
{"property": "core-level binding energies and their shifts (XPS)", "surface": "amorphous SiO₂ with 4.1 Si–CH₃ per nm²", "species": "Hhfac (hexafluoroacetylacetone (enol)), adsorbed whole. No atom of it is within bonding distance of the surface, and it has no ordinary hydrogen bond.", "structure_from": "r²SCAN+rVV10 in our DFT code relaxed it, after a search with a learned potential. It's the lowest structure found in which the adsorbate stays whole, but the search also met a lower product of a reaction. In that functional it lies at -0.72 eV from the clean slab and the free adsorbate.", "series": ["Core levels after adsorption of the β-diketones on amorphous SiO₂ with 4.1 Si–CH₃ per nm², changing the end groups", "Core levels after adsorption of Hhfac on the metals, nitrides and oxides that meet in selective deposition, changing the surface", "Core levels after adsorption of Hhfac on amorphous SiO₂, changing how the surface is ended"], "slab": "The slab was cut from a glass that the learned potential PET-MAD-S 1.6 quenched from the melt, and that r²SCAN+rVV10 relaxed to zero stress. Its lower part is held, and the cut bonds there are capped with H or OH. That potential chose which silanols to condense, and annealed the top, and r²SCAN+rVV10 then chose among several forms. CH₃ took the place of every silanol's OH, and one Si bears two. Here its cell has 56 O, 29 Si, 26 H, 11 C and 6 F in all, on 1.45 nm², which makes 0.69 of the added species per nm². This is one patch of 1.5 nm² of one glass, whose sites differ from each other and from other patches'. It has strained small rings, and hollows about 5 Å deep. Its CH₃ are crowded, so taking one off can also release strain.", "definition": "A binding energy is the energy that takes one electron out of that atom's core shell, with the other electrons relaxed and the nuclei held, as in the main line of an X-ray photoelectron spectrum (XPS). It counts from the clean face's vacuum level, with the substrate's own lines held where they are on the clean face, as spectra are aligned in practice. A measured spectrum counts from the sample's Fermi level, and so lies several eV lower, so it's the distances between the lines here, the substrate's included, that compare with one. A shift is this line less the other, so that a positive one is a higher binding energy. Its initial-state part is the change in the depth of the shell's Kohn–Sham level without a hole, and its final-state part is the rest, which is negative where the hole is better screened. Satellites, multiplets and vibrations are left out.", "method": "Plane-wave PAW DFT in VASP 6.6.1, in r²SCAN, HSE06 and PBEsol, all on that one structure, with a cutoff of 450 eV, real-space projectors, Gaussian smearing of 0.05 eV, the Γ point, and the Coulomb kernel cut off across the vacuum. The PAW files are O, Si_GW, H, C and F. Each energy is the difference of two self-consistent total energies, with and without the hole (ΔSCF). The hole is spherical and has no spin, and the rest of the core is frozen. The runs have no spin. The electron leaves the slab. Our own classical correction turns the thin slab, with a hole in every cell, into a thick solid with one hole. It treats the hole as a charge in a layered dielectric (after Komsa and Pasquarello, Phys. Rev. Lett. 110, 095505, 2013), whose permittivity is the slab's own answer to a field in r²SCAN. With a hole the bands' fillings are held, with few or no empty bands, so VASP's warnings of too few bands and of their order are expected. The energy is minimised until a step gains under 3 meV, or for at most 16 steps (twice, if those still gain over 30), in PBEsol from the ground state's orbitals, and then in each other functional from the last one's. That aims at the state which grows out of the ground state, though where the hole pulls an empty level down, electrons can drift into it. Charges are Bader's, from critic2, and count the hole's own. They're only a rough guide to a shift, since a hole makes its atom's basin swell, and the border between two atoms of one element moves easily. So a species' gain of Bader electrons overstates what the hole draws from the slab, most of all where its atom is bonded to the surface. A bond here is a distance within about 0.4 Å of the sum of two covalent radii.", "scale": "The calculation gives only differences, so each functional is made to match one measured line of each element, which no shift depends on: F 1s at 694.31 eV in HF gas (as given by Beach, 1985); O 1s at 539.9 eV in H2O gas (as given by Ozaki et al., 2016); C 1s at 290.84 eV in CH4 gas (as given by Wang and Chong, 2025); Si 2p3/2 at 107.1 eV in SiH4 gas (our estimate from the 107.3 eV that Ozaki et al., 2016 give for Si 2p, which we take for the doublet's centre).", "known_errors": "Our lab check was on OH, water and small molecules on oxides, half of them on TiO₂. r²SCAN missed 14 measured shifts between two lines of one element in one sample by 0.30 eV on average, or 11% of their mean size (HSE06 by 0.31 eV and PBEsol by 0.29 eV), and by 1.1 at most, and had the right sign in 14 of the 14 of 0.2 eV or more. It missed 4 distances between lines of unlike elements by 0.34 eV on average, or 0.16% (HSE06 by 0.26 eV and PBEsol by 0.53 eV), and by 0.5 at most. That met our own marks. It had no case like this one, with such a species on this sort of substrate, so these values' errors may be larger. On the molecules by which we chose the PAW files, r²SCAN's shifts differed on average from those of all-electron PySCF, whose whole core relaxes, by 0.03 eV for F (3%; 8 molecules; 0.01 eV in the final-state part alone), 0.03 eV for O (2%; 8 molecules; 0.05 eV in the final-state part alone), 0.05 eV for C (1%; 10 molecules; 0.03 eV in the final-state part alone) and 0.18 eV for Si (7%; 6 molecules; 0.11 eV in the final-state part alone). In tests on a few insulators and semiconductors, a line moved by 0.03 eV on average and 0.16 at most with the holes twice as far apart, at the same coverage (21 holes, in PBEsol); by 0.03 eV on average and 0.10 at most with a thicker slab (9 holes, in PBEsol); by 0.01 eV on average and 0.08 at most with a finer k-mesh (15 holes, in PBEsol); by 0.03 eV on average and 0.13 at most with a cutoff of 600 eV and exact projectors (9 holes, in r²SCAN). Between our thin slabs of one compound, the distance of the substrate's own lines from each other varies by up to about 0.4 eV (0.7 in SrTiO₃). No shift of a surface species from a free molecule was checked against measurements, and such a one also has the error of the face's vacuum level. The lines are for this coverage, and include the field of the species in the other cells. In three PBEsol tests outside metals, a quarter of the coverage moved a line by 0.14 to 0.37 eV, or 14 to 27% of the species' change to the vacuum level. A line also depends on its structure: bonds 0.02 Å shorter moved one molecule's Hf 4f by 0.22 eV.", "substrate": {"about": "Its own lines are of a hole on one atom near the clean slab's middle, which is only 5 Å under its outermost atoms, moved by their initial-state shifts to the mean of that element's atoms there.", "binding_energy_eV": {"Si 2p3/2": {"r²SCAN": 108.09, "HSE06": 108.1, "PBEsol": 107.83}, "O 1s": {"r²SCAN": 537.34, "HSE06": 537.28, "PBEsol": 537.31}}, "standard_deviation_of_those_atoms'_levels_in_r²SCAN_eV": {"Si": 0.22, "O": 0.18}, "electronic_permittivity_in_the_slab's_middle_in_r²SCAN": 2.3, "change_of_the_vacuum_level_from_the_clean_face's_in_r²SCAN_eV": 0.07}, "lines": [{"line": "F 1s", "atom": "F1", "which_is": "F in Hhfac (which has no bond to the surface), bonded to C", "atoms_like_it_with_itself": 6, "bond_lengths_ang": {"C": [1.35]}, "height_over_the_clean_face's_outermost_heavy_atom_ang": 1.8, "binding_energy_eV": {"r²SCAN": 693.35, "HSE06": 693.42, "PBEsol": 693.27}, "shifts": [{"from": "free Hhfac's F bonded to C (the mean of 6 such atoms, at 694.49 eV in r²SCAN, which lie from 694.41 to 694.63)", "eV": {"r²SCAN": -1.14, "HSE06": -1.11, "PBEsol": -1.18}, "initial-state_part_in_r²SCAN_eV": -0.4, "final-state_part_in_r²SCAN_eV": -0.74}], "in_r²SCAN": {"bader_charge_without_and_with_the_hole_e": [-0.66, 0.07], "species'_gain_of_bader_electrons_with_the_hole": 0.04, "range_of_the_like_atoms'_initial-state_shifts_from_this_one_eV": [-0.03, 0.07], "correction_for_the_hole's_images_already_included_eV": 2.47}}, {"line": "O 1s", "atom": "O2", "which_is": "O in Hhfac (which has no bond to the surface), bonded to H and C", "atoms_like_it_with_itself": 1, "bond_lengths_ang": {"H": [1.0], "C": [1.3]}, "hydrogen_bonds": ["donated to O, 1.69 Å from the H"], "height_over_the_clean_face's_outermost_heavy_atom_ang": -2.7, "binding_energy_eV": {"r²SCAN": 539.14, "HSE06": 539.1, "PBEsol": 539.03}, "shifts": [{"from": "the substrate's own line", "eV": {"r²SCAN": 1.8, "HSE06": 1.83, "PBEsol": 1.73}, "initial-state_part_in_r²SCAN_eV": 1.92, "final-state_part_in_r²SCAN_eV": -0.12}, {"from": "free Hhfac's O bonded to H and C", "eV": {"r²SCAN": -1.3, "HSE06": -1.31, "PBEsol": -1.37}, "initial-state_part_in_r²SCAN_eV": -0.29, "final-state_part_in_r²SCAN_eV": -1.01}], "in_r²SCAN": {"bader_charge_without_and_with_the_hole_e": [-1.19, -0.76], "species'_gain_of_bader_electrons_with_the_hole": 0.07, "correction_for_the_hole's_images_already_included_eV": 2.2}}, {"line": "C 1s", "atom": "C3", "which_is": "C in Hhfac (which has no bond to the surface), bonded to O and 2 C", "atoms_like_it_with_itself": 2, "bond_lengths_ang": {"O": [1.23], "C": [1.43, 1.54]}, "height_over_the_clean_face's_outermost_heavy_atom_ang": -0.6, "binding_energy_eV": {"r²SCAN": 293.09, "HSE06": 293.36, "PBEsol": 292.93}, "shifts": [{"from": "free Hhfac's C bonded to O and 2 C (the one at 294.47 eV in r²SCAN, 1.23, 1.43 and 1.54 Å from its heavy neighbours)", "eV": {"r²SCAN": -1.38, "HSE06": -1.37, "PBEsol": -1.43}, "initial-state_part_in_r²SCAN_eV": -0.46, "final-state_part_in_r²SCAN_eV": -0.92}], "in_r²SCAN": {"bader_charge_without_and_with_the_hole_e": [0.98, -0.17], "species'_gain_of_bader_electrons_with_the_hole": 0.08, "range_of_the_like_atoms'_initial-state_shifts_from_this_one_eV": [0.0, 0.14], "correction_for_the_hole's_images_already_included_eV": 2.25}}, {"line": "O 1s", "atom": "O4", "which_is": "O in Hhfac (which has no bond to the surface), bonded to C", "atoms_like_it_with_itself": 1, "bond_lengths_ang": {"C": [1.23]}, "hydrogen_bonds": ["accepted from O, 1.69 Å from the H"], "height_over_the_clean_face's_outermost_heavy_atom_ang": -1.6, "binding_energy_eV": {"r²SCAN": 537.41, "HSE06": 537.4, "PBEsol": 537.39}, "shifts": [{"from": "the substrate's own line", "eV": {"r²SCAN": 0.08, "HSE06": 0.13, "PBEsol": 0.08}, "initial-state_part_in_r²SCAN_eV": 0.69, "final-state_part_in_r²SCAN_eV": -0.61}, {"from": "free Hhfac's O bonded to C", "eV": {"r²SCAN": -1.49, "HSE06": -1.51, "PBEsol": -1.55}, "initial-state_part_in_r²SCAN_eV": -0.51, "final-state_part_in_r²SCAN_eV": -0.98}], "in_r²SCAN": {"bader_charge_without_and_with_the_hole_e": [-1.14, -0.69], "species'_gain_of_bader_electrons_with_the_hole": 0.08, "correction_for_the_hole's_images_already_included_eV": 2.22}}, {"line": "C 1s", "atom": "C5", "which_is": "C in Hhfac (which has no bond to the surface), bonded to 3 F and C", "atoms_like_it_with_itself": 2, "bond_lengths_ang": {"F": [1.32, 1.35, 1.35], "C": [1.54]}, "height_over_the_clean_face's_outermost_heavy_atom_ang": 0.7, "binding_energy_eV": {"r²SCAN": 297.58, "HSE06": 297.88, "PBEsol": 297.33}, "shifts": [{"from": "free Hhfac's C bonded to 3 F and C (the one at 298.76 eV in r²SCAN, 1.32, 1.34, 1.35 and 1.54 Å from its heavy neighbours)", "eV": {"r²SCAN": -1.17, "HSE06": -1.17, "PBEsol": -1.22}, "initial-state_part_in_r²SCAN_eV": -0.39, "final-state_part_in_r²SCAN_eV": -0.78}], "in_r²SCAN": {"bader_charge_without_and_with_the_hole_e": [1.86, 0.92], "species'_gain_of_bader_electrons_with_the_hole": 0.05, "range_of_the_like_atoms'_initial-state_shifts_from_this_one_eV": [0.0, 0.32], "correction_for_the_hole's_images_already_included_eV": 2.38}}, {"line": "C 1s", "atom": "C6", "which_is": "C in Hhfac (which has no bond to the surface), bonded to H and 2 C", "atoms_like_it_with_itself": 1, "bond_lengths_ang": {"H": [1.08], "C": [1.36, 1.43]}, "height_over_the_clean_face's_outermost_heavy_atom_ang": -0.5, "binding_energy_eV": {"r²SCAN": 290.5, "HSE06": 290.53, "PBEsol": 290.46}, "shifts": [{"from": "free Hhfac's C bonded to H and 2 C", "eV": {"r²SCAN": -1.29, "HSE06": -1.3, "PBEsol": -1.35}, "initial-state_part_in_r²SCAN_eV": -0.4, "final-state_part_in_r²SCAN_eV": -0.89}], "in_r²SCAN": {"bader_charge_without_and_with_the_hole_e": [0.06, -1.26], "species'_gain_of_bader_electrons_with_the_hole": 0.07, "correction_for_the_hole's_images_already_included_eV": 2.25}}], "agreement_of_the_functionals": {"shifts_whose_sign_they_agree_on": 7, "shifts_whose_sign_they_disagree_on": 0, "other_shifts_within_0.1_eV_of_zero_in_one_or_more": 1, "their_mean_span": "0.06 eV, or 5% of the shifts' mean size"}, "clean_face's_top_atoms'_binding_energies_in_r²SCAN_eV": ["C bonded to 3 H and Si, 0.7 Å deep: 289.31", "O bonded to 2 Si, 1.6 Å deep: 537.11"], "structure": {"about": "In Å, with z along the outward normal. The atoms with lines are numbered, and the rest of the species and the slab's nearest atoms follow.", "cell_ang": [[12.048, 0.0, 0.0], [-0.184, 12.041, 0.0], [0.0, 0.0, 23.0]], "atoms": ["F1 0.00 0.00 0.00", "O2 0.02 -2.03 -4.46", "C3 -0.28 -0.22 -2.35", "O4 0.21 0.29 -3.35", "C5 -0.48 0.64 -1.09", "C6 -0.68 -1.59 -2.24", "C -0.48 -2.41 -3.31", "C -0.85 -3.88 -3.24", "F -0.43 -4.41 -2.08", "F -0.32 -4.57 -4.24", "F -2.19 -4.04 -3.26", "F 0.13 1.81 -1.18", "F -1.79 0.85 -0.88", "H -1.08 -1.99 -1.32", "H 0.19 -1.05 -4.38", "H 1.75 8.36 -1.67", "H 2.55 0.17 -2.35", "O -0.26 0.15 -6.62", "H -3.54 -1.08 -1.64", "H 2.08 -1.54 -2.48", "H -4.32 -2.44 -2.45", "O -2.63 7.11 -6.07", "O -2.44 0.30 -4.46", "H -3.94 -6.22 -2.53", "O 0.15 3.83 -3.30", "O 1.72 5.79 -3.27", "O -2.95 9.75 -5.58", "O -1.65 4.79 -4.98", "H 2.61 2.12 -3.51", "O -0.43 2.41 -5.42", "O 2.02 1.07 -5.73", "O 2.53 7.85 -4.67", "O -2.10 2.68 -3.37", "C 2.92 -0.86 -2.33", "H 2.86 3.15 -2.09", "Si 0.58 1.53 -6.31", "O -4.33 1.18 -2.89", "C 2.71 7.85 -1.74", "H -5.10 -5.09 -1.81"]}, "run_times": ["the ground state of a slab in VASP, in PBEsol and then r²SCAN and then HSE06, with its answer to a field (128 atoms): 1,306 s on 16 vCPUs (AMD EPYC).", "a core hole of a slab in VASP, in PBEsol and then r²SCAN and then HSE06, 6 runs (128 atoms): 590 to 871 s each on 16 vCPUs (AMD EPYC, Intel Xeon)."]}